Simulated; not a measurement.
{"formula": "ZnGeP2", "space_group": "I-42d", "property": "point defect", "of": {"defect": "O on P's site"}, "method": {"name": "r²SCAN supercell at one k-point, searched from several starting structures in PBEsol, corrected for its size, and set against HSE06's band edges", "program": "VASP 6.6.1, with our DFT code for the band edges and the permittivity, and pydefect 0.10.1 for the correction", "known_error": "Twenty donors' levels were 0.15 eV from measured ones on average, but the seven deeper than 0.1 eV were 0.4 off and the worst 1.4; formation energies were 0.5 eV off for Schottky and Frenkel pairs, nearly all in halides, and a like calculation of neutral oxygen vacancies was 0.8 eV off."}, "notes": ["Charges from +1 to −1 were calculated, in a supercell of 48 atoms whose images lie 10.1 Å apart. There, at one mean-value k-point, away from Γ, VASP relaxed nine defect structures with PBEsol, and then, with r²SCAN, the best at each charge that the defect held. A relaxation stops, often at its first step in the second functional, once it is predicted to gain under 4 meV more in the first or 8 meV in the second, and that gain is counted. One that runs out of steps may have up to 50 meV left. The size correction (after Kumagai and Oba) uses a static permittivity of 12.1 to 12.4 by axis.", "O₂ is taken as no richer than at 1000 K and 1 bar, and all else is at 0 K.", "The remaining notes are on the crystal's structure and ground state.", "The gap in r²SCAN is typically 20 to 30% too narrow, by our tests."], "caution": "Some of these results are doubtful; see the notes after them.", "structure": {"cell": {"a": 5.447, "c": 10.73}, "sites": [["Zn", "4a", 0, 0, 0], ["Ge", "4b", 0, 0, 0.5], ["P", "8d", 0.2542, 0.25, 0.125]], "relaxed_in": "r²SCAN", "starting_structure": "a measured one from the Crystallography Open Database"}, "values": {"host_band_gap_eV": 1.89, "stable_charges": [1, 0, -1], "transition_levels": [{"charges": "+1/0", "above_valence_band_eV": 0.79, "below_conduction_band_eV": 1.1}, {"charges": "0/-1", "above_valence_band_eV": 0.93, "below_conduction_band_eV": 0.96}], "formation_energy_with_fermi_level_at_valence_band_top_eV": {"+1": 1.29, "0": 2.07, "-1": 3.0}, "formation_energy_with_fermi_level_in_mid_gap_eV": 2.06, "growth_for_these_energies": {"favours_the_defect": "most", "chemical_potentials_from_elements_at_0_K_eV": {"O": -3.29, "P": -0.52}, "in_equilibrium_with": ["elemental Ge", "solid Zn₃P₂ from the Materials Project", "solid Zn₃(PO₄)₂ from the Materials Project"]}, "unpaired_electrons": {"+1": 0, "0": 1, "-1": 0}, "capture_of_a_carrier": {"charge_before": 0, "captures": "electron", "zero_phonon_line_eV": 0.96, "relaxation_energy_eV": 0.43, "mean_phonon_energy_meV": 28, "huang_rhys_factor": 15.4, "classical_barrier_to_nonradiative_capture_eV": 0.17, "emission_peak_if_radiative_eV": 0.53, "emission_width_at_300_K_eV": 0.37}}, "ground_state": {"method": "r²SCAN", "program": "our DFT code", "energy_above_hull_meV_per_atom": 0, "magnetic_order": "none"}, "notes_on_the_results": {"notes": ["Aligned by the mean electrostatic potential, HSE06's valence-band top lies 0.29 eV below r²SCAN's, and its conduction-band bottom 0.16 eV above r²SCAN's, whose gap is 1.45 eV with the supercell's settings. Unless it is said below, a deep level stays put while those edges move, so its depth changes by that edge's shift.", "At a charge of +1, it has 2 Ge at 1.90 Å, where P had 2 Ge at 2.33 Å and 2 Zn at 2.36 Å, and lies 0.5 Å off the site. At a charge of 0, with one unpaired electron and 45% of the atoms' spin on one Ge, it has 1 Ge at 1.86 Å and 2 Zn at 2.08 Å, where P had 2 Ge at 2.33 Å and 2 Zn at 2.36 Å, and lies 0.5 Å off the site. At a charge of −1, it has 1 Ge at 1.83 Å and 2 Zn at 2.06 Å, where P had 2 Ge at 2.33 Å and 2 Zn at 2.36 Å, and lies 0.8 Å off the site.", "At a charge of 0 the defect can capture an electron from the conduction-band bottom, which frees 0.96 eV. The atoms then move, by 2.9 amu^½ Å in mass-weighted distance, and give 0.43 eV to phonons, so the emission peaks at 0.53 eV. Of that relaxation, 0.04 eV is the correction for the cell's size, mostly for the ions' polarisation beyond it. The motion and its forces are only those within the cell. By the forces that set off that motion, the phonons' mean energy is 28 meV, and so the Huang–Rhys factor is 15. That makes the band 0.26 eV wide at half its height in the cold, and 0.37 eV at 300 K. The two states' parabolas cross 0.17 eV up, which is the classical barrier to capture without light. Any error in HSE06's gap passes into these energies. Stiff modes rule the phonons' mean energy, so the Huang–Rhys factor is a lower bound. In our tests in GaN, this method's emission peaks were 0.15 to 0.9 eV too low.", "The charge 0 is stable by only 0.07 eV, which is within this method's error, so it may not be stable at all. Only the nearest neighbours are listed, so longer bonds may be left out.", "The remaining notes are on the crystal's structure and ground state.", "Learned potentials relaxed some other structures of this formula and put them higher, and DFT didn't calculate them, so one may still be lower."]}, "run_times": {"this_property": ["Our DFT code, r²SCAN single point (8 atoms, 75 k-points): 3 s on 4 vCPUs (AMD EPYC).", "Our DFT code, HSE06 single point with band energies (8 atoms, 5×5×5 k-mesh, bands at 3 k-points): 34 s on 16 vCPUs (AMD EPYC).", "Our DFT code, r²SCAN single point with band energies (8 atoms, 147 k-points, bands at 4 k-points): 4 s on 4 vCPUs (AMD EPYC).", "Our DFT code, r²SCAN DFPT Γ-point phonons, permittivity and Born charges with their ground state (8 atoms, 5×5×5 k-mesh, 6×6×6 k-mesh for the field's response in a reduced basis): 2.2 min on 16 vCPUs (Intel Xeon).", "pydefect, finite-size charge corrections, 16 runs: 2 to 3 s each on 4 vCPUs, summing to 33 s.", "Its runs, timed or not, include those on the perfect crystal, and any on an element, but not those behind its hull of competing phases."]}}